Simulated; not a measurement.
{"formula": "V2PTe2", "space_group": "R-3m", "property": "orbital make-up of the electronic states", "method": {"name": "r²SCAN+rVV10, with Löwdin's projections of the states", "program": "our DFT code", "known_error": "In our tests on 61 crystals, our DFT code and VASP agreed within 0.05 eV on a centre and 1 point on a share nine times in ten, but another choice of orbitals often changes a share by 10 to 60% of itself, and typically moves a centre by 0.1 eV, or by 0.3 for an early metal's d and 0.7 for a metal's p."}, "notes": ["Our DFT code projects the states on free atoms' orbitals, made orthogonal by Löwdin's method, and our own script averages over energy, so counts and shares are approximate.", "A shell's centre is the mean energy of the middle 80% of its filled states, over all its element's atoms, and its marks are the means around their 10% and 90% points. Its count includes its share of the bonds, so a formally empty shell has one too.", "Energies are from the Fermi level, and states are counted down to −17 eV. A shell may have gaps between its marks, so its centre is a mean and needn't be a level. Weight in a distant band can pull a mark far out, and the centre too.", "Densities of states are of both spins, and are converged to about 5%, except beside narrow peaks and in dips. Those at the Fermi level are averaged over about 0.1 eV, so beside a steep edge they take in its tail.", "The rest of the states lies in shells that aren't named, such as most elements' outer s, or in no orbital, as between the atoms. Most metals' empty p shells aren't projected on, so their neighbours' counts and shares take in part of that weight.", "These states are calculated without spin–orbit coupling, which would split Te 5p.", "The remaining notes are on the crystal's structure and ground state.", "r²SCAN+rVV10 can give a metal moments that are too large, or that the real one lacks, and can choose the wrong order."], "caution": "The crystal's structure or ground state is in some doubt; see the notes after the results.", "values": {"filled_shells": {"V 3d": {"electrons_per_atom": 4.0, "centre_eV": -1.9, "lower_mark_eV": -5.2, "upper_mark_eV": -0.3}, "P 3p": {"electrons_per_atom": 3.8, "centre_eV": -4.09, "lower_mark_eV": -5.6, "upper_mark_eV": -2.0}, "Te 5s": {"electrons_per_atom": 1.9, "centre_eV": -11.03, "lower_mark_eV": -12.2, "upper_mark_eV": -7.8}, "Te 5p": {"electrons_per_atom": 4.2, "centre_eV": -2.64, "lower_mark_eV": -4.9, "upper_mark_eV": -0.8}}, "states_at_the_fermi_level_per_eV_per_atom": 0.4, "mean_states_per_eV_per_atom_in_ranges_from_the_fermi_level": {"−1.5 to 0 eV": 0.84, "−0.3 to 0 eV": 0.84, "0 to 0.3 eV": 0.32, "0 to 1.5 eV": 0.6}, "shares_at_the_fermi_level_percent": {"V 3d": 70, "Te 5p": 22, "P 3p": 5, "the rest": 3}, "states_at_the_fermi_level_per_eV_per_atom_of_its_element": {"V 3d": 0.7, "P 3p": 0.092, "Te 5s": 0.004, "Te 5p": 0.22}}, "structure": {"cell": {"a": 3.598, "c": 28.517}, "sites": [["V", "6c", 0, 0, 0.3753], ["P", "3a", 0, 0, 0], ["Te", "6c", 0, 0, 0.2286]], "relaxed_in": "r²SCAN+rVV10", "starting_structure": "a calculated one from the Alexandria database"}, "ground_state": {"method": "r²SCAN+rVV10", "program": "our DFT code", "energy_above_hull_meV_per_atom": 102, "magnetic_order": "antiferromagnetic", "kind_of_order_is_decided_in_this_method": false}, "notes_on_the_results": {"notes": ["Within 1.5 eV of the Fermi level the density of states, per eV and atom and averaged over about 0.1 eV, is highest (1.30) at +1.45 eV. Within 1.5 eV of the Fermi level it is lowest (0.15) at +0.65 eV.", "The remaining notes are on the crystal's structure and ground state.", "The magnetic order is undecided, since the states that were compared may fill their orbitals differently.", "In its magnetic order, a distortion strains the crystal by up to 2.8%, which is averaged out in the structure that is given."]}, "run_times": {"this_property": ["Our DFT code, r²SCAN+rVV10 single point with density of states (10 atoms, 240 k-points, 1,386-point k-mesh for the density of states, spin-polarised): 57 s on 16 vCPUs (AMD EPYC)."]}}